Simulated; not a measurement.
{"material": "amorphous Ge₁₈Te₄₇S₃₅", "family": "selector and phase-change alloys", "design": {"base": "Te", "second": "Ge", "second_percent": 18, "third": "S", "third_percent": 35, "fourth": null, "fourth_percent": 0}, "nominal_atomic_percent": {"Ge": 18.0, "S": 35.0, "Te": 47.0}, "method": "One cell of this glass, which learned potentials quenched from the melt and DFT then relaxed. One cell's values scatter about the glass's. The melts were cooled under a load, which was chosen to bring six trial glasses near their measured densities. So fast a quench leaves more disorder than a real glass has, and the composition may really crystallise or unmix. VASP then calculated the cells in r²SCAN+rVV10 at one k-point, without spin. A cell counts as relaxed if no force is over 0.15 eV/Å. A learned potential proposes how the ions follow a strain or a field, and directions in which it slides are pinned. That can leave one cell's modulus a fifth too high. The moduli are Voigt's averages, an upper bound. Neighbours are counted within 0.4 Å of the sum of their covalent radii but not across four-membered rings, and their means are over the atoms. The mean bond length averages each kind of bond's median. The formation energy is from the elements' crystals and molecules, whose runs had their own cutoff and k-meshes, with no correction. The electrons' responses are plain r²SCAN's. The spectrum is of independent electrons on a finer mesh, with the empty bands raised by HSE06's shift. Tauc's line is fitted where α is 100,000 to 400,000 per cm. The index is at 1550 nm, from that spectrum alone. The index leaves out the defects' absorption, below the Tauc gap or under 0.25 eV in r²SCAN. A nearly gapless cell's index can be a fifth from the others'.", "check_against_measurements": {"summary": "Against measurements on chalcogenide films and glasses, this method's mean error, and its root-mean-square error in a change, were: density 3% low and 4% (32 cases, and 1 with no value); Young's modulus 14% low and 20% (32 cases); index 7% high and 11% (18 cases); dielectric constant κ 4% high and 24% (8 cases, and 2 with no value); Tauc gap 22% low and 29% (27 cases). Over amorphous materials of all sorts, they were 1% high and 2% for 50 bond lengths, and 1% high and 13% for 53 coordination numbers. Between like materials the Tauc gap did no better than predicting no change. There were too few cases to judge dielectric constant κ. No formation energy or thermal conductivity was compared.", "properties": {"density": {"bar": "met", "least_change_taken_as_resolved": "10%"}, "Young's modulus": {"bar": "missed, with an error in a change of 20%, against a bar of 13% and 44% for predicting no change", "least_change_taken_as_resolved": "22%"}, "refractive index": {"bar": "missed, with an error in a change of 11%, against a bar of 3.5% and 22% for predicting no change", "least_change_taken_as_resolved": "13%"}, "mean bond length": {"bar": "missed, with an error in a change of 2.7% among films, against a bar of 2% and 22% for predicting no change", "least_change_taken_as_resolved": "4%"}, "mean coordination number": {"bar": "missed, with an error in a change of 13% (15% among films), against a bar of 10% and 69% for predicting no change", "least_change_taken_as_resolved": "17%"}}, "failed": {"Tauc gap, between like materials": "an error in a change of 29%, against a bar of 9% and 24% for predicting no change"}}, "caution": "Some of these results are doubtful; see the notes after them.", "atoms_in_the_cell": {"Ge": 18, "S": 35, "Te": 47}, "density_g_per_cm3": 4.502, "youngs_modulus_gpa": 23.403, "mean_coordination": 2.36, "mean_bond_length_angstrom": 2.462, "formation_energy_ev_per_atom": -0.084, "bulk_modulus_gpa": 15.697, "shear_modulus_gpa": 9.35, "failures": [], "structure_from_the_learned_potential": {"cubic_cell_side_angstrom": 14.499, "positions_angstrom": {"Ge": [[3.325, 2.364, 6.076], [5.827, 11.628, 3.59], [7.445, 0.589, 12.88], [3.518, 10.645, 6.064], [4.286, 7.972, 9.893], [6.476, 8.806, 5.267], [5.209, 9.105, 12.944], [14.383, 2.019, 10.706], [5.512, 8.827, 1.716], [5.216, 11.616, 8.853], [6.302, 3.802, 6.699], [6.81, 6.471, 7.784], [8.24, 3.775, 13.554], [2.488, 3.232, 9.491], [2.588, 3.977, 14.467], [5.508, 12.005, 12.203], [2.638, 6.877, 1.895], [5.27, 3.302, 11.86]], "S": [[0.731, 4.127, 10.599], [6.419, 10.844, 1.59], [2.746, 6.85, 4.134], [3.836, 10.682, 3.876], [6.267, 13.419, 13.753], [3.918, 7.54, 12.047], [1.93, 2.375, 1.413], [4.019, 5.386, 0.96], [4.731, 8.846, 6.671], [9.765, 3.134, 12.027], [7.34, 11.192, 8.42], [5.041, 5.671, 6.702], [4.242, 12.523, 7.043], [7.357, 10.822, 5.011], [11.998, 11.345, 4.801], [3.755, 3.81, 4.36], [4.421, 4.226, 10.011], [2.064, 3.748, 7.359], [6.214, 7.547, 3.404], [3.952, 10.916, 13.374], [6.589, 4.928, 12.553], [8.065, 7.722, 6.422], [7.805, 4.483, 8.204], [7.454, 3.801, 4.778], [7.403, 1.986, 0.113], [5.285, 1.865, 7.091], [0.518, 6.465, 1.281], [6.756, 10.206, 11.751], [3.725, 10.128, 9.599], [3.714, 2.479, 13.22], [6.469, 7.493, 9.711], [4.892, 13.181, 10.419], [6.458, 7.963, 14.412], [3.293, 8.889, 1.207], [6.466, 1.559, 11.103]], "Te": [[0.657, 7.886, 4.821], [9.831, 1.758, 3.326], [12.991, 13.541, 4.826], [12.608, 13.452, 9.344], [9.833, 8.848, 9.892], [14.059, 4.264, 3.893], [11.262, 4.761, 1.939], [0.363, 8.14, 10.145], [2.299, 6.941, 8.599], [11.988, 9.958, 8.64], [10.675, 3.435, 6.192], [10.406, 13.813, 6.91], [11.422, 4.876, 8.536], [14.074, 2.644, 1.619], [1.401, 13.095, 2.68], [12.224, 1.739, 9.319], [10.854, 7.888, 13.933], [13.718, 1.233, 13.078], [12.649, 10.212, 2.636], [8.64, 14.188, 4.741], [0.711, 5.524, 13.498], [12.105, 8.352, 6.372], [13.511, 6.113, 7.205], [8.612, 0.409, 8.685], [3.756, 13.811, 1.356], [13.234, 2.446, 5.788], [10.24, 8.899, 2.694], [8.527, 12.575, 10.106], [5.714, 3.136, 3.208], [0.953, 10.375, 6.231], [9.377, 12.618, 1.758], [13.33, 9.085, 14.011], [0.976, 10.8, 10.995], [1.814, 0.562, 5.068], [8.728, 5.449, 0.929], [0.137, 13.687, 7.236], [14.494, 12.392, 0.341], [12.943, 11.074, 12.035], [5.542, 14.187, 3.431], [10.968, 6.788, 11.378], [11.936, 3.747, 13.036], [2.036, 0.71, 9.928], [10.579, 6.432, 4.045], [9.949, 14.379, 12.484], [9.839, 11.856, 13.617], [11.476, 14.433, 1.902], [1.437, 13.755, 12.931]]}}, "structure_relaxed_by_dft": {"cubic_cell_side_angstrom": 14.594, "positions_angstrom": {"Ge": [[3.411, 2.485, 6.011], [5.728, 11.684, 3.652], [7.473, 0.526, 12.975], [3.464, 10.636, 6.108], [4.305, 7.911, 9.987], [6.443, 8.859, 5.326], [5.31, 9.109, 13.043], [14.501, 2.009, 10.734], [5.549, 8.878, 1.74], [5.163, 11.596, 8.979], [6.417, 3.879, 6.69], [6.88, 6.533, 7.822], [8.33, 3.713, 13.625], [2.555, 3.234, 9.512], [2.681, 3.932, 14.576], [5.514, 12.026, 12.313], [2.738, 6.824, 1.901], [5.335, 3.291, 11.937]], "S": [[0.778, 4.118, 10.624], [6.367, 10.933, 1.647], [2.53, 6.792, 4.122], [3.729, 10.729, 3.908], [6.279, 13.457, 13.864], [4.162, 7.43, 12.18], [1.913, 2.338, 1.39], [4.132, 5.328, 0.998], [4.693, 8.854, 6.728], [9.801, 3.081, 12.024], [7.312, 11.239, 8.521], [5.095, 5.696, 6.788], [4.114, 12.491, 7.184], [7.256, 10.917, 5.101], [11.881, 11.569, 4.784], [3.841, 3.879, 4.255], [4.506, 4.197, 10.06], [2.173, 3.836, 7.374], [6.236, 7.612, 3.448], [3.973, 10.872, 13.463], [6.681, 4.898, 12.647], [8.086, 7.807, 6.424], [7.95, 4.564, 8.176], [7.511, 4.032, 4.731], [7.489, 1.937, 0.117], [5.382, 1.922, 6.987], [0.633, 6.445, 1.174], [6.833, 10.28, 11.867], [3.737, 10.097, 9.804], [3.794, 2.445, 13.312], [6.519, 7.52, 9.761], [4.863, 13.197, 10.528], [6.574, 8.03, 14.564], [3.345, 8.865, 1.224], [6.508, 1.516, 11.194]], "Te": [[0.69, 8.482, 4.071], [9.778, 1.857, 3.427], [13.033, 13.68, 4.947], [12.663, 13.588, 9.48], [9.733, 8.651, 9.981], [14.189, 4.338, 3.807], [11.366, 4.802, 1.909], [0.644, 8.185, 10.873], [2.084, 7.033, 8.862], [11.726, 10.02, 8.689], [10.861, 3.56, 6.209], [10.32, 14.043, 6.928], [11.804, 4.952, 8.48], [14.166, 2.72, 1.55], [1.444, 13.321, 2.798], [12.38, 1.796, 9.231], [11.17, 7.841, 13.916], [13.777, 1.187, 13.106], [12.704, 10.39, 2.754], [8.567, 14.373, 4.797], [0.857, 5.473, 13.528], [12.136, 8.506, 6.451], [13.738, 6.38, 7.14], [8.568, 0.402, 8.822], [3.758, 13.881, 1.355], [13.398, 2.512, 5.729], [10.331, 8.97, 2.686], [8.491, 12.609, 10.179], [5.841, 3.06, 3.267], [0.933, 10.09, 6.346], [9.518, 12.796, 1.86], [13.565, 9.203, 14.02], [0.702, 10.985, 10.672], [1.746, 0.618, 5.312], [8.858, 5.478, 0.813], [14.571, 13.477, 7.435], [14.566, 12.785, 0.42], [13.02, 11.348, 12.265], [5.487, 14.25, 3.491], [11.125, 6.735, 11.396], [11.976, 3.579, 13.048], [2.083, 0.724, 9.988], [10.691, 6.525, 3.993], [10.006, 14.442, 12.608], [9.979, 11.965, 13.842], [11.535, 0.11, 2.034], [1.588, 13.922, 13.121]]}}, "notes_on_the_results": {"known_limit": "A later test found that the cells of amorphous Ge₁₈Te₄₇S₃₅ have partly unmixed. On average, Te is 78% of the atoms in a cell's richer half and 23% in the other, where a random mix would give about 55% and 39%. The means over the cells may therefore depend on their size, and needn't be a uniform film's. "}, "run_times": ["melt and quench on a learned NEP in LAMMPS, and an anneal on PET-MAD-S 1.6, 6 runs (100 atoms): 788 to 1,086 s each on 4 vCPUs (AMD EPYC, Intel Xeon).", "r²SCAN+rVV10 relaxation in VASP, 6 runs (100 atoms): 1,037 to 2,011 s each on 16 vCPUs (AMD EPYC, Intel Xeon).", "r²SCAN response to a field in VASP, 2 runs (100 atoms): 2,385 to 6,433 s each on 16 vCPUs (AMD EPYC, Intel Xeon).", "r²SCAN+rVV10 force constants in VASP (100 atoms): 770 s on 16 vCPUs (Intel Xeon).", "r²SCAN+rVV10 elastic constants in VASP, 6 runs (100 atoms): 1,027 to 1,862 s each on 16 vCPUs (AMD EPYC, Intel Xeon).", "HSE06 levels in VASP, 4 runs (100 atoms): 206 to 277 s each on 16 vCPUs (AMD EPYC).", "r²SCAN optical spectrum in VASP, 4 runs (100 atoms): 693 to 864 s each on 16 vCPUs (AMD EPYC).", "r²SCAN response to a field in VASP, with no result, 2 runs: 126 to 176 s each on 16 vCPUs (AMD EPYC)."]}